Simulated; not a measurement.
{"formula": "PtO2(O2)", "space_group": "C2/m", "property": "band gap and magnetic moments under pressure", "method": {"name": "r²SCAN+rVV10, from cells of slightly less and more volume with the shape and atoms relaxed, at 0 K", "program": "dft", "known_error": "In our tests of r²SCAN on nine mostly stiff crystals without moments, the gap's dE/d ln V was on average 1.0 eV from the measured one and its dE/dP 7 meV per GPa, though a soft crystal's error per GPa can be many times that, and those tests say nothing of a magnet's slopes."}, "notes": ["Its molecules, chains or layers are only weakly bound to one another, so the modulus, and any slope per GPa, is rough.", "The slopes leave out spin–orbit coupling, which can change them.", "The remaining notes are on the crystal's structure and ground state.", "Where the moments lie on non-metals, the gap in r²SCAN+rVV10 can be far narrower than a hybrid functional's.", "r²SCAN+rVV10 can choose the wrong magnetic order, or give one to a crystal that really has none."], "caution": "Some of these results are doubtful; see the notes after them.", "values": {"gap_slope_with_pressure_meV_per_GPa": 8.3, "gap_slope_with_log_volume_eV": -0.2, "least_direct_gap_slope_with_log_volume_eV": -0.27, "log_moment_slope_with_log_volume": 0.0, "hydrostatic_bulk_modulus_GPa": 24.4}, "structure": {"cell": {"a": 5.393, "b": 3.108, "c": 8.549, "beta": 113.76}, "sites": [["Pt", "2a", 0, 0, 0], ["O", "4i", 0.0699, 0, 0.5751], ["O", "4i", 0.4098, 0, 0.12]], "relaxed_in": "r²SCAN+rVV10", "starting_structure": "a calculated one from the Alexandria database"}, "ground_state": {"method": "r²SCAN+rVV10", "program": "dft", "energy_above_hull_meV_per_atom": 55, "band_gap_eV": 2.05, "band_gap_with_spin_orbit_eV": 2.06, "magnetic_order": "antiferromagnetic"}, "notes_on_the_results": {"notes": ["With 2% less and more volume (steps of 0.02 in ln V), and the shape and atoms relaxed, in the same magnetic order, the pressure changes by +0.53 and −0.44 GPa, which is a bulk modulus of 24.4 GPa. Each 1% of volume changes a by 0.05%, b by 0.04% and c by 0.86%, and the angles too.", "The r²SCAN+rVV10 gap changes by +4 meV when squeezed and by −4 meV when stretched, so dE/d ln V is −0.20 eV and dE/dP is 8.3 meV per GPa.", "The least direct gap changes by +5 meV when squeezed and by −5 meV when stretched, so its dE/d ln V is −0.27 eV and its dE/dP is 11.0 meV per GPa.", "The integral of the spin density's size, which is 0.41 μB per atom, changes by 0.00% when squeezed and by +0.01% when stretched, so d ln m/d ln V is 0.00.", "A slope of under 1 eV in the volume is within the method's error, so even its sign is unsure.", "The remaining notes are on the crystal's structure and ground state.", "In its magnetic order, a distortion strains the crystal by up to 1.1% and shifts atoms by up to 0.06 Å, which is averaged out in the structure that is given."]}, "run_times": {"this_property": ["r²SCAN+rVV10 relaxation in a fixed cell, 11 runs (10 atoms, 288 k-points, spin-polarised): from 17 s (2 steps) to 34 s (5 steps) on 16 vCPUs (AMD EPYC), summing to 4.5 min.", "r²SCAN+rVV10 single point with band energies, 3 runs (10 atoms, 288 k-points, spin-polarised): from 14 s (bands at 101 k-points) to 16 s (bands at 126 k-points) on 16 vCPUs (AMD EPYC), summing to 45 s.", "Together these used 84 vCPU-minutes."]}}